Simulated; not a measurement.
{"property": "formation energy and charge levels of a defect in a 2D semiconductor or insulator", "host": "monolayer WSSe (Janus 2H)", "formula": "WSSe", "defect": "the atoms of CH on a site of S", "symbol": "CH_S", "series": ["Groups on a site of S, in monolayer WSSe, with what is put in changing", "Monolayers with CH on the site of an anion, with the host changing"], "method": "Plane-wave PAW DFT in our DFT code, on a free-standing monolayer that repeats only in its plane, with no symmetry and no vibrations. r²SCAN+rVV10 made 72 rough relaxations in a cell of 48 sites at one k-point, from different sites, remade bonds, random moves and net spins, and from the lowest neutral shapes among 120 relaxations in a learned potential. The search had no starts from the learned potential PET-MAD. In 3,051 other cases its starts gave a neutral form over 0.1 eV (4% of a typical gap) below the other first starts' in 1.0%, and such a form of another defect in 2.4%. That test covered only neutral states. r²SCAN+rVV10 relaxed the lowest few at each charge in the main cell of 108 sites at Γ, and HSE06, which has no dispersion here, relaxed the lowest few of those, and each charge's shape at the next. r²SCAN+rVV10 also tried HSE06's lowest. rev-vdW-DF2 relaxed only r²SCAN+rVV10's lowest, or failing that HSE06's. Each of these three functionals has its own lattice, which is held. Forces were brought under 0.025 eV/Å. The charges from −2 to +2 were tried. The screened hybrid is a single point on HSE06's structure. It is r²SCAN with a share of exact exchange that follows the sheet's calculated screening, from 7% at short range to 100% at long range. Spin–orbit coupling is only in the values that name it, which are single points with any moment along the normal. Each listed charge's lowest state in the main cell was tested by our DFT code's search for lower electronic states. A charged cell is corrected to a lone defect by our own form of the dielectric-slab correction (after Komsa and others, Phys. Rev. X 4, 031044), with r²SCAN+rVV10's static polarisabilities and the far atoms' potentials.", "lab_check_and_known_error": "This kind missed its lab check for levels, sites and ionisation energies, and passed it for the type of doping. The levels were measured by tunnelling in Mo and W dichalcogenides on substrates, while these sheets are free, and are themselves uncertain by 0.1 to 0.35 eV. With spin–orbit shifts added, HSE06's one-electron levels missed 21 measured depths by 0.30 eV on average (14% of the gap, against a mark of 10%), mostly by being shallower, and ordered 87% of clearly different pairs rightly. Its charge transition levels missed 12 by 0.29 eV (15%), the screened hybrid's by 0.27 (14%), and both ordered only 55% rightly. HSE06 had the measured type of doping in 24 of 26 cases, and the site, shape or spin in 10 of 14, some of them measured on thicker crystals, and two hosts' ionisation energies missed by 3% on average. Before doubtful measurements were set aside those were 25 of 29, 10 of 15 and, for three hosts, 6%. No formation energy was checked against a measurement. In r²SCAN+rVV10, and mostly in Mo and W dichalcogenides, a cell about twice as large moved formation energies and levels by 0.02 eV on average (under 1% of the mean energy or gap), though a shallow carrier's can move by 0.2. In that functional VASP repeated 49 formation energies to 0.02 eV on average (0.7% of their mean size), and 99 levels to under 0.01 eV (0.3% of the gap). In 59 cases from across this kind, a search with three times the starts found an HSE06 state that was over 0.1 eV lower (4% of a typical gap) at 10 of 195 charges, by up to 0.85 eV, though at none in a Mo or W dichalcogenide.", "definitions": "A defect counts as named while its guests stay near their sites and no other atom leaves its own by most of a bond. Other defects of the same atoms, such as swaps, weren't searched in full. Charge transition levels are thermodynamic, between the lowest shapes and spins found at each charge, and include the weakly screened energy of charging a sheet in vacuum. Of the band gaps, only the screened hybrid's and G₀W₀'s have that energy too, so a level just beyond another method's edge (a negative depth) can be inside a free sheet's gap. The screened hybrid's depths can be a few tenths of an eV too large, as its gap is mostly wider than G₀W₀'s and lacks spin–orbit coupling. A substrate or a dielectric would narrow the gap, and make donors and acceptors shallower. A carrier spreads over the cell if its mean weight on the outer half of the atoms is over 60% of that on all. A charge that is only such a carrier isn't counted, and a method that doesn't hold a charge has no value for its levels. A defect that is positive at mid-gap acts as a donor, and one that is negative as an acceptor, while a neutral one may still be a deep trap. There two charges are given where a level lies within 0.1 eV, and a neutral defect's spread carrier counts as given up. The screening length is 2π times the in-plane polarisability. One-electron levels are Kohn–Sham eigenvalues above that method's valence band, aligned by the far atoms with no charge correction. They're among the ten bands on either side of the last filled one, less those that spread over the cell. Without spin or spin–orbit coupling each holds two electrons. HSE06's solid reservoirs have r²SCAN+rVV10's cells, which are scaled to its own minimum unless they hold layers, chains or molecules. In a limit that is rich in one of the host's elements, the monolayer sets the other's, and no further compound is considered. A method in which the monolayer is unstable against its elements has no such limits. Heights count from the bent sheet, and nearest atoms are in Å from the defect's middle, with z along the normal. Moments are Hirshfeld's. A small v is a vacancy.", "notes": ["At the charge +2, r²SCAN+rVV10 didn't hold a further hole at the defect.", "At the charge -2, r²SCAN+rVV10 didn't hold a further electron at the defect.", "In the screened hybrid the charge +1 is stable over less than 0.15 eV, which is within the method's error."], "host_values": {"vacuum": "Energies count from the mean of the two faces' vacuum levels. In HSE06 that of the S face, at positive z, lies 0.74 eV above the Se face's.", "lattice_constants_Å": {"HSE06": [3.222], "r²SCAN+rVV10": [3.234], "rev-vdW-DF2": [3.238]}, "bonds_in_HSE06_Å": {"W–S": [2.41], "W–Se": [2.52]}, "band_gap_eV": {"HSE06": 2.24, "screened hybrid": 2.76, "r²SCAN+rVV10": 1.85, "rev-vdW-DF2": 1.74, "r²SCAN+rVV10 with spin–orbit coupling": 1.58, "G₀W₀ from r²SCAN, on HSE06's structure": 2.54}, "valence_band_from_the_vacuum_eV": {"HSE06": -5.82, "screened hybrid": -6.12, "r²SCAN+rVV10": -5.67, "rev-vdW-DF2": -5.64, "r²SCAN+rVV10 with spin–orbit coupling": -5.43}, "static_screening_length_in_r²SCAN+rVV10_Å": 41.2, "formation_energy_eV_per_formula_unit": {"HSE06": -2.31, "r²SCAN+rVV10": -2.05, "rev-vdW-DF2": -1.95}}, "formation_energy_when_neutral_eV": {"caution": "Some of these results are doubtful; see the notes after them.", "from graphite, H₂ gas and α-S": {"HSE06": 2.82, "r²SCAN+rVV10": 2.69, "rev-vdW-DF2": 2.61}, "notes_on_the_results": {"caution": ["In rev-vdW-DF2 a carrier spreads over the cell, unlike in HSE06."]}}, "charge_with_the_Fermi_level_at_mid_gap": {"HSE06": "-1", "screened hybrid": "-1", "r²SCAN+rVV10": "-1", "rev-vdW-DF2": "-1"}, "charges_stable_within_the_gap": {"HSE06": [0, -1], "screened hybrid": [1, 0, -1]}, "charge_transition_levels": [{"transition": "(+1/0)", "from_the_vacuum_eV": {"HSE06": -6.05, "screened hybrid": -6.05}, "above_the_valence_band_eV": {"HSE06": -0.24, "screened hybrid": 0.07}, "below_the_conduction_band_eV": {"HSE06": 2.47, "screened hybrid": 2.7}}, {"transition": "(0/-1)", "caution": "Some of these results are doubtful; see the notes after them.", "from_the_vacuum_eV": {"HSE06": -5.24, "screened hybrid": -5.23, "r²SCAN+rVV10": -5.18, "rev-vdW-DF2": -5.18, "r²SCAN+rVV10 with spin–orbit coupling": -5.02}, "above_the_valence_band_eV": {"HSE06": 0.57, "screened hybrid": 0.88, "r²SCAN+rVV10": 0.49, "rev-vdW-DF2": 0.46, "r²SCAN+rVV10 with spin–orbit coupling": 0.4}, "below_the_conduction_band_eV": {"HSE06": 1.66, "screened hybrid": 1.88, "r²SCAN+rVV10": 1.36, "rev-vdW-DF2": 1.28, "r²SCAN+rVV10 with spin–orbit coupling": 1.18}, "notes_on_the_results": {"caution": ["In rev-vdW-DF2 and r²SCAN+rVV10 with spin–orbit coupling a carrier spreads over the cell, unlike in HSE06."]}}], "agreement_of_the_methods": "HSE06, r²SCAN+rVV10 and rev-vdW-DF2 agree on the sign of the formation energy from the elements, and span 0.21 eV, or 7% of the largest. HSE06, screened hybrid, r²SCAN+rVV10 and rev-vdW-DF2 agree on its charge at mid-gap. From the vacuum, the 2 functionals' (+1/0) levels span 0.00 eV, or 0% of HSE06's gap. From the vacuum, the 4 functionals' (0/-1) levels span 0.06 eV, or 3% of HSE06's gap.", "states": [{"charge": 1, "method": "HSE06", "net_spin_μB": 0, "structure": "One C lies 0.46 Å inwards and 0.07 Å sideways from a site of S, with 1 H at 1.09 Å and 3 W at 2.10 (×2) and 2.20 Å. One H lies 0.63 Å outwards and 0.15 Å sideways from a site of S, with 1 C at 1.09 Å.", "Bader_charges_e": ["C -1.02", "H +0.08"], "one_electron_levels_in_the_gap_eV": {"HSE06": ["0.30: empty, 63% on W, 17% on Se, 13% on S, 6% on C"]}, "charge_correction_eV": 0.73, "nearest_atoms": ["C 0.00 -0.04 1.11", "H 0.00 0.04 2.20", "W 1.63 0.73 0.03", "W -1.63 0.73 0.03", "W 0.00 -1.93 -0.01", "Se 0.00 -0.12 -1.73", "S -1.59 2.61 1.57", "S 1.59 2.61 1.57", "S 1.58 -2.85 1.56", "S -1.58 -2.85 1.56", "S 3.20 -0.13 1.59", "S -3.20 -0.13 1.59", "W 0.00 3.65 0.09", "W 3.21 -1.95 0.03", "W -3.21 -1.95 0.03"]}, {"charge": 0, "method": "HSE06", "net_spin_μB": 1, "structure": "One C lies 0.45 Å inwards from a site of S, with 1 H at 1.09 Å and 3 W at 2.11 (×2) and 2.16 Å. One H lies 0.63 Å outwards and 0.08 Å sideways from a site of S, with 1 C at 1.09 Å.", "largest_moments_μB": ["W 0.18", "W 0.16", "W 0.14", "W 0.10", "C 0.06"], "Bader_charges_e": ["C -1.01", "H +0.06"], "one_electron_levels_in_the_gap_eV": {"HSE06": ["0.44: down, empty, 63% on W, 16% on Se, 13% on S, 6% on C"], "r²SCAN+rVV10 with spin–orbit coupling": []}, "nearest_atoms": ["C 0.00 -0.02 1.11", "H 0.00 0.02 2.20", "W 1.60 0.81 0.01", "W -1.60 0.81 0.01", "W 0.00 -1.87 0.00", "Se 0.00 -0.06 -1.74", "S -1.59 2.67 1.56", "S 1.59 2.67 1.56", "S 1.58 -2.79 1.56", "S -1.58 -2.79 1.56", "S 3.18 -0.06 1.58", "S -3.18 -0.06 1.58", "W 0.00 3.69 0.07", "W 3.22 -1.90 0.04", "W -3.21 -1.90 0.03"]}, {"charge": -1, "method": "HSE06", "net_spin_μB": 0, "structure": "One C lies 0.45 Å inwards from a site of S, with 1 H at 1.09 Å and 3 W at 2.12 Å. One H lies 0.64 Å outwards from a site of S, with 1 C at 1.09 Å.", "Bader_charges_e": ["C -1.01", "H +0.05"], "one_electron_levels_in_the_gap_eV": {"HSE06": [], "r²SCAN+rVV10 with spin–orbit coupling": []}, "charge_correction_eV": 0.76, "nearest_atoms": ["C 0.00 0.00 1.10", "H 0.00 0.00 2.19", "W 1.56 0.90 -0.01", "W 0.00 -1.80 -0.01", "W -1.56 0.90 -0.01", "Se 0.00 0.00 -1.77", "S 1.58 -2.73 1.56", "S -3.15 0.00 1.55", "S -1.58 2.73 1.55", "S 3.16 0.00 1.56", "S 1.58 2.73 1.56", "S -1.57 -2.73 1.55", "W 3.22 -1.86 0.04", "W 0.00 3.71 0.04", "W -3.22 -1.86 0.04"]}], "lowest_neutral_shapes_of_the_search": [{"method": "r²SCAN+rVV10, roughly, in the small cell", "above_the_lowest_eV": 0.0, "net_spin_μB": 1, "structure": "One C lies 0.45 Å inwards from a site of S, with 1 H at 1.09 Å and 3 W at 2.11 (×2) and 2.16 Å. One H lies 0.64 Å outwards and 0.09 Å sideways from a site of S, with 1 C at 1.09 Å."}, {"method": "r²SCAN+rVV10, roughly, in the small cell", "above_the_lowest_eV": 1.77, "net_spin_μB": 1, "structure": "One C lies 0.55 Å inwards and 0.05 Å sideways from a site of S, with 3 W at 2.03 and 2.06 (×2) Å. One H lies 0.05 Å from the sheet's middle plane, in a hollow, with 3 W at 1.87 Å."}, {"method": "r²SCAN+rVV10, roughly, in the small cell", "above_the_lowest_eV": 2.05, "net_spin_μB": 1, "structure": "One C lies 0.56 Å inwards from a site of S, with 3 W at 2.04 Å. One H lies 1.25 Å beyond the sheet's outer plane of atoms, in line with a site of S along the normal, with 1 S at 1.36 Å."}], "run_times": ["r²SCAN+rVV10 single point in our DFT code (48 atoms): 16 s on 4 vCPUs (AMD EPYC).", "r²SCAN+rVV10 rough relaxations of the search, up to eight in turn, in our DFT code, 14 runs (49 atoms): 90 to 1,707 s each on 4 vCPUs (AMD EPYC 9755).", "relaxations with a learned potential, and not DFT (49 atoms): 5 s on one shared H100.", "r²SCAN+rVV10 single point in our DFT code, 4 runs (108 to 109 atoms): 44 to 157 s each on 16 vCPUs (AMD EPYC, Intel Xeon 6975P-C).", "r²SCAN+rVV10 relaxation in our DFT code, 6 runs (109 atoms): 125 to 453 s each on 16 vCPUs (AMD EPYC 9755, Intel Xeon 6975P-C).", "HSE06 single point in our DFT code (108 atoms): 11 s on one H200.", "HSE06 relaxation in our DFT code, 4 runs (109 atoms): 19 to 38 s each on one H100.", "HSE06 search for a lower electronic state in our DFT code, 3 runs (109 atoms): 52 to 76 s each on one H100.", "screened hybrid single point in our DFT code (108 atoms): 29 s on one H200.", "screened hybrid single point with a search for a lower electronic state in our DFT code, 3 runs (109 atoms): 57 to 143 s each on one H100.", "rev-vdW-DF2 single point in our DFT code (108 atoms): 94 s on 16 vCPUs (Intel Xeon).", "rev-vdW-DF2 relaxation with a search for a lower electronic state in our DFT code, 3 runs (109 atoms): 145 to 512 s each on 16 vCPUs (AMD EPYC 9755).", "r²SCAN+rVV10 search for a lower electronic state in our DFT code, 2 runs (109 atoms): 567 to 684 s each on 16 vCPUs (Intel Xeon 6975P-C).", "r²SCAN+rVV10 spin–orbit single point in our DFT code (108 atoms): 13 s on one H200.", "r²SCAN+rVV10 spin–orbit single point with a search for a lower electronic state in our DFT code, 2 runs (109 atoms): 22 to 47 s each on one H100."]}